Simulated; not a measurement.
{"formula": "Ni2IrSn4", "space_group": "R-3m", "property": "Mössbauer parameters", "of": {"nucleus": "119Sn"}, "method": {"name": "r²SCAN", "program": "dft", "known_error": "In our tests its isomer shifts missed 27 measured ones by 0.12 mm/s on average, and its splittings were typically a quarter off, and too large for tin(II)."}, "notes": ["The parameters are for atoms at rest. Velocities are for the γ ray of 23.87 keV. The splitting has the sign of eQVzz, for the excited level's tabulated quadrupole moment Q of −132 mb (Stone, IAEA, INDC(NDS)-0833, 2021). A site's number counts its element's sites in the structure's order.", "The isomer shift is against CaSnO₃ or SnO₂, from the density at the nucleus by a straight line that is fitted to the measured shifts of 27 sites. How well it ranks similar crystals hasn't been tested.", "Spin–orbit coupling is left out, which can move the gradients at and beside Ir and Sn. In our tests it moved some heavy elements' by next to nothing, and Bi's in Bi₂Se₃ by over half."], "structure": {"cell": {"a": 4.117, "c": 27.115}, "sites": [["Ir", "3a", 0, 0, 0], ["Ni", "6c", 0, 0, 0.0973], ["Sn", "6c", 0, 0, 0.1998], ["Sn", "6c", 0, 0, 0.3807]], "relaxed_in": "r²SCAN", "starting_structure": "a guess, made by putting other elements into a known structure and scaling its cell"}, "values": {"sites": {"Sn1": {"isomer_shift_mm_per_s": 1.97, "quadrupole_splitting_mm_per_s": -0.26, "Vzz_1e21_V_per_m2": 3.18, "asymmetry": 0, "Vzz_axis": "along c (towards a neighbouring Ni)"}, "Sn2": {"isomer_shift_mm_per_s": 1.74, "quadrupole_splitting_mm_per_s": -0.98, "Vzz_1e21_V_per_m2": 11.8, "asymmetry": 0, "Vzz_axis": "along c"}}, "mean_isomer_shift_mm_per_s": 1.86}, "ground_state": {"method": "r²SCAN", "program": "dft", "energy_above_hull_meV_per_atom": 56, "magnetic_order": "none"}, "notes_on_the_results": {"notes": ["By Löwdin's projections, Sn1's valence shell holds 1.46 s and 2.67 p electrons, of which the p orbital along the axis of Vzz holds 0.89 electrons, and the two across it 0.89 each on average; Sn2's valence shell holds 1.47 s and 2.62 p electrons, of which the p orbital along the axis of Vzz holds 0.80 electrons, and the two across it 0.91 each on average. These counts move charge from anions to cations, so they compare only between sites with like neighbours, and to about 0.03 electron. In our tests an imbalance of under 0.2 electron followed the gradient poorly. In a few test crystals an s electron was worth about +3.6 mm/s of shift, and a p electron −0.4.", "The remaining notes are on the crystal's structure and ground state.", "Another structure of this formula, one from Alexandria in space group C2/m, lies 12 meV per atom below the crystal."]}, "run_times": {"this_property": ["r²SCAN single point with electric field gradients (7 atoms, 3,267 k-points): 11 s on 16 vCPUs (AMD EPYC).", "r²SCAN single point with electric field gradients (7 atoms, 1,728 k-points): 41 s on 4 vCPUs (Intel Xeon).", "r²SCAN single point (7 atoms, 722 k-points): 49 s on 4 vCPUs (Intel Xeon).", "Together these used 8.9 vCPU-minutes."]}}